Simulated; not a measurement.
{"formula": "CaLaON", "space_group": "P4/mmm", "property": "effective masses", "method": {"name": "r²SCAN without spin–orbit coupling or phonons, as the bare bands' conductivity masses, averaged over each edge's carriers at 300 K", "program": "The DFT code and BoltzTraP2 26.3.1"}, "notes": ["A carrier's mass is the harmonic mean over directions.", "The distance to the next band is the least at one k-point, among the states within 0.1 eV of the edge."], "caution": "Some of these results are doubtful; see the notes after them.", "values": {"electron_mass_mₑ": 0.4, "electron_masses_by_direction_mₑ": {"in the ab plane": 0.29, "along c": 1.6}, "electron_density_of_states_mass_mₑ": 0.5, "effective_density_of_conduction_states_at_300_K_per_cm3": 9e+18, "conduction_bottom_at": "Γ", "distance_to_the_next_conduction_band_eV": 2.25, "hole_mass_mₑ": 0.63, "hole_masses_by_direction_mₑ": {"in the ab plane": 0.47, "along c": 2.0}, "hole_density_of_states_mass_mₑ": 1.4, "effective_density_of_valence_states_at_300_K_per_cm3": 4.3e+19, "valence_top_at": "M", "distance_to_the_next_valence_band_eV": 0.0}, "structure": {"cell": {"a": 3.635, "c": 5.031}, "sites": [["Ca", "1a", 0, 0, 0], ["La", "1d", 0.5, 0.5, 0.5], ["O", "1c", 0.5, 0.5, 0], ["N", "1b", 0, 0, 0.5]], "relaxed_in": "r²SCAN", "starting_structure": "a calculated one from the Open Quantum Materials Database"}, "ground_state": {"method": "r²SCAN", "program": "dft", "energy_above_hull_meV_per_atom": 71, "magnetic_order": "none"}, "notes_on_the_results": {"notes": ["Two bands meet at the valence top.", "The gap of these bands, 0.44 eV, is well under HSE06's with spin–orbit coupling, 0.90, so a light band's mass is probably too light.", "The remaining notes are on the crystal's structure and ground state.", "In r²SCAN, a gap as narrow as this crystal's is often half the real one, or less."], "on_the_method": {"known_error": "These bands' gap is far from HSE06's, which our tests don't cover, and a light band's mass can then be off by a factor of two or more."}}, "run_times": {"this_property": ["r²SCAN single point with band energies, 6 runs (4 atoms, 360 k-points): from 7 s (bands at 242 k-points) to 17 s (bands at 90 k-points) on 4 vCPUs (AMD EPYC), summing to 61 s.", "BoltzTraP2, band interpolation and Boltzmann transport (4 atoms, 4 bands, 756 irreducible k-points): 49 s on 4 vCPUs (Intel Xeon).", "Together these used 7.3 vCPU-minutes."]}}